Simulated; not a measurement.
{"formula": "VMnAs", "space_group": "Pnma", "property": "electric field gradients and quadrupole couplings", "method": {"name": "r²SCAN", "program": "dft", "known_error": "In our tests on 74 crystals, none a known magnet or with a U, 83 quadrupole couplings lay typically 10% from the measured ones, but small ones can be far off, and in four salts with nearly degenerate d orbitals Fe's Mössbauer splittings were mostly 1.6 to 3 times too large."}, "notes": ["The gradients are for atoms at rest. Vzz is the tensor's principal value of largest size. A coupling is the size of eQVzz/h, for the isotope's tabulated quadrupole moment Q (Stone, IAEA, INDC(NDS)-0833, 2021).", "The gradients are those of the magnetic state, whose order, uneven filling of the orbitals or slight distortion can give a site a gradient or an asymmetry that the structure's symmetry forbids. Where it makes a site's atoms differ, the largest is given. An NQR line leaves out the hyperfine field of that order, which would split it.", "The remaining notes are on the crystal's structure and ground state.", "r²SCAN can give a metal moments that are too large, or that the real one lacks, and can choose the wrong order.", "r²SCAN's large moments on V or Mn made several metals' volumes over 5% too large in our tests."], "caution": "Some of these results are doubtful; see the notes after them.", "structure": {"cell": {"a": 6.184, "b": 3.846, "c": 7.391}, "sites": [["V", "4c", 0.0413, 0.25, 0.1858], ["Mn", "4c", 0.1377, 0.25, 0.551], ["As", "4c", 0.237, 0.25, 0.8696]], "relaxed_in": "r²SCAN", "starting_structure": "a calculated one from the Open Quantum Materials Database"}, "values": {"sites": {"V": {"Vzz_1e21_V_per_m2": 1.86, "asymmetry": 0.38, "isotope": "51V", "quadrupole_coupling_size_MHz": 2.34, "highest_NQR_line_MHz": 0.494}, "Mn": {"Vzz_1e21_V_per_m2": -1.47, "asymmetry": 0.98, "isotope": "55Mn", "quadrupole_coupling_size_MHz": 11.7, "highest_NQR_line_MHz": 3.12}, "As": {"Vzz_1e21_V_per_m2": 0.79, "asymmetry": 0.29, "Vzz_axis": "at 86° to its shortest bond (to Mn)", "isotope": "75As", "quadrupole_coupling_size_MHz": 5.9, "highest_NQR_line_MHz": 2.99}}}, "ground_state": {"method": "r²SCAN", "program": "dft", "energy_above_hull_meV_per_atom": 66, "magnetic_order": "ferrimagnetic"}, "notes_on_the_results": {"notes": ["By Löwdin's projections, As's p orbital along the axis of Vzz holds 1.38 electrons, and the two across it 1.38 each on average. These counts move charge from anions to cations, so they compare only between sites with like neighbours, and to about 0.03 electron. In our tests an imbalance of under 0.2 electron followed the gradient poorly.", "At V and Mn, a coarser mesh of k-points may change the gradient by up to a quarter, or by 0.04 × 10²¹ V/m² where it is small.", "Where the asymmetry is near 1, Vzz's sign and axis say little.", "The remaining notes are on the crystal's structure and ground state.", "The crystal lies 66 meV per atom above another structure of this formula, a measured one (COD 1008988) in space group P4/nmm."]}, "run_times": {"this_property": ["r²SCAN single point with electric field gradients, 2 runs (12 atoms, spin-polarised): 35 s (480 k-points) and 98 s (1,092 k-points) on 16 vCPUs.", "r²SCAN single point (12 atoms, 480 k-points, spin-polarised): 36 s on 16 vCPUs (AMD EPYC).", "Together these used 45 vCPU-minutes."]}}